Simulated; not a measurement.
{"formula": "C14H12S6", "space_group": "C2/c", "property": "spin–orbit splittings at the band edges", "method": {"name": "r²SCAN with spin–orbit coupling", "program": "dft", "known_error": "In our tests on 11 semiconductors with no atom heavier than tellurium, r²SCAN's split-off energies were typically 5% under the measured ones (in Carrier and Wei, arXiv:cond-mat/0403409), while its gaps are usually too narrow, and its spin splittings have had only one test against measurement (Sakano et al., arXiv:1205.3005)."}, "notes": ["The bands, and so the gap, were made self-consistent with spin–orbit coupling, with no atom moved.", "The crystal has an inversion, which with time reversal keeps every level twofold, so no band's spins are split.", "The remaining notes are on the crystal's structure and ground state.", "In a crystal of molecules, the gap in r²SCAN+rVV10 was typically 35 to 45% narrower than by G₀W₀ in our tests."], "structure": {"cell": {"a": 18.719, "b": 6.896, "c": 13.466, "beta": 119.53}, "sites": [["C", "8f", 0.028, 0.2373, 0.232], ["C", "8f", 0.0722, 0.2833, 0.9016], ["C", "8f", 0.0971, 0.2628, 0.1074], ["C", "8f", 0.1224, 0.2824, 0.0284], ["C", "8f", 0.162, 0.2673, 0.2229], ["C", "8f", 0.1804, 0.202, 0.6609], ["C", "8f", 0.238, 0.2912, 0.2341], ["H", "8f", 0.0074, 0.3022, 0.8759], ["H", "8f", 0.0784, 0.1474, 0.8645], ["H", "8f", 0.0901, 0.4018, 0.8645], ["H", "8f", 0.1348, 0.131, 0.6769], ["H", "8f", 0.1578, 0.3474, 0.628], ["H", "8f", 0.184, 0.1203, 0.5939], ["S", "8f", 0.0014, 0.2211, 0.4135], ["S", "8f", 0.1345, 0.2293, 0.3281], ["S", "8f", 0.2283, 0.3075, 0.1001]], "relaxed_in": "r²SCAN+rVV10", "starting_structure": "a measured one from the Crystallography Open Database"}, "values": {"r²SCAN_gap_without_the_coupling_eV": 2.17, "r²SCAN_gap_with_the_coupling_eV": 2.17, "valence_top_at": "Γ", "conduction_bottom_at": "Γ", "valence_spin_splitting_meV": 0, "valence_spin_splitting_coefficient_α_eV_Å": 0, "conduction_spin_splitting_meV": 0, "conduction_spin_splitting_coefficient_α_eV_Å": 0}, "ground_state": {"method": "r²SCAN+rVV10", "program": "dft", "energy_above_hull_meV_per_atom": 170, "magnetic_order": "none"}, "notes_on_the_results": {"notes": ["Without the coupling, neither edge is a threefold level that lies clear of the other bands, so no split-off energy is given.", "The remaining notes are on the crystal's structure and ground state.", "Its volume ends 6% smaller than in the measured structure from which it began. The calculation leaves out thermal and zero-point expansion."]}, "run_times": {"this_property": ["r²SCAN single point, 2 runs (64 atoms): 8 s (24 k-points) and 15 s (60 k-points) on 16 vCPUs (AMD EPYC).", "r²SCAN single point with band energies, 2 runs (64 atoms, 24 k-points): 10 s (bands at 5 k-points) and 22 s (bands at 50 k-points) on 16 vCPUs (AMD EPYC).", "r²SCAN+SOC single point with band energies (64 atoms, 24 k-points, with a search for the band edges over many further k-points): 34 s on 16 vCPUs (AMD EPYC).", "Together these used 24 vCPU-minutes."]}}